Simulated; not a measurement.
{"series": "Ions by the loss of Cl from MMeCl2, in the gas", "what_changes": "the central atom, M", "about": "These values are gathered from the members' own records, and the series may have further members that aren't given here. A pair of members is compared in the methods that have both. The methods disagree on it if two put it in opposite orders, each by more than any stated margin, and it's otherwise too close to tell if one is within that margin. Signs are counted likewise. A percentage is null where the mean size is within the margin. Agreement between methods doesn't show that they're right.", "quantities": [{"quantity": "the threshold at 0 K of dissociative attachment, with the electron on what is lost, in eV", "methods_and_checks": ["A threshold is the least energy that an electron has to bring for the parts at rest, with no barrier or resonance calculated, and a negative one means that the step gives out energy. Single points in PySCF, in a triple-zeta basis with diffuse functions (quadruple zeta for CCSD(T)), on ωB97X-D3(BJ) structures, with a shared spin–orbit shift and, unless the value is vertical, zero-point energy. A member may never have been made. Each ion has the lowest form that any start reached. Other isomers weren't searched for, and may lie lower. Thresholds of attachment aren't checked against measurements."], "members": [{"member": "e⁻ + YMeCl2 → YMeCl + Cl⁻", "ωB97M-V": 1.82, "PBE0-D3(BJ)": 1.73, "r²SCAN-D4": 1.75, "B2GP-PLYP-D3(BJ)": 1.78, "CCSD(T)": 1.84}, {"member": "e⁻ + LaMeCl2 → LaMeCl + Cl⁻", "ωB97M-V": 1.8, "PBE0-D3(BJ)": 1.7, "r²SCAN-D4": 1.68, "B2GP-PLYP-D3(BJ)": 1.73, "CCSD(T)": 1.73}, {"member": "e⁻ + TiMeCl2 → TiMeCl + Cl⁻", "ωB97M-V": 1.14, "PBE0-D3(BJ)": 1.24, "r²SCAN-D4": 1.36, "B2GP-PLYP-D3(BJ)": 1.3, "CCSD(T)": 1.38}, {"member": "e⁻ + ZrMeCl2 → ZrMeCl + Cl⁻", "note": "The singlet of ZrMeCl lies too close to its triplet to be sure of its spin.", "ωB97M-V": 1.82, "PBE0-D3(BJ)": 1.79, "r²SCAN-D4": 1.8, "B2GP-PLYP-D3(BJ)": 1.92, "CCSD(T)": 1.91}, {"member": "e⁻ + HfMeCl2 → HfMeCl + Cl⁻", "note": "In the reference determinant of CCSD(T), HfMeCl is a mixture of spins (⟨S²⟩ is 0.49, against 0.00 for a pure singlet), which makes CCSD(T) less sure.", "ωB97M-V": 1.63, "PBE0-D3(BJ)": 1.81, "r²SCAN-D4": 1.92, "B2GP-PLYP-D3(BJ)": 1.79, "CCSD(T)": 1.68}, {"member": "e⁻ + TaMeCl2 → TaMeCl + Cl⁻", "note": "The methods disagree on the spin of TaMeCl2: the singlet is lower in ωB97M-V, by up to 0.02 eV. The relaxed TaMeCl2 is taken as the triplet in every method. The methods disagree on the spin of TaMeCl: the doublet is lower in ωB97M-V, by up to 0.07 eV. The relaxed TaMeCl is taken as the quartet in every method.", "ωB97M-V": 1.57, "PBE0-D3(BJ)": 1.56, "r²SCAN-D4": 1.61, "B2GP-PLYP-D3(BJ)": 1.66, "CCSD(T)": 1.57}, {"member": "e⁻ + MoMeCl2 → MoMeCl + Cl⁻", "ωB97M-V": 0.49, "PBE0-D3(BJ)": 0.54, "r²SCAN-D4": 0.55, "B2GP-PLYP-D3(BJ)": 0.6, "CCSD(T)": 0.54}, {"member": "e⁻ + RuMeCl2 → RuMeCl + Cl⁻", "note": "The triplet of RuMeCl lies too close to its quintet to be sure of its spin.", "ωB97M-V": 0.01, "PBE0-D3(BJ)": 0.15, "r²SCAN-D4": 0.32, "B2GP-PLYP-D3(BJ)": 0.13, "CCSD(T)": 0.1}, {"member": "e⁻ + RhMeCl2 → RhMeCl + Cl⁻", "note": "The methods disagree on the spin of RhMeCl2: the singlet is lower in B2GP-PLYP-D3(BJ), by up to 0.07 eV. The relaxed RhMeCl2 is taken as the triplet in every method.", "ωB97M-V": -0.73, "PBE0-D3(BJ)": -0.48, "r²SCAN-D4": -0.19, "B2GP-PLYP-D3(BJ)": -0.64, "CCSD(T)": -0.5}, {"member": "e⁻ + IrMeCl2 → IrMeCl + Cl⁻", "note": "The quartet of IrMeCl lies too close to its doublet to be sure of its spin.", "ωB97M-V": -0.02, "PBE0-D3(BJ)": 0.19, "r²SCAN-D4": 0.35, "B2GP-PLYP-D3(BJ)": 0.1, "CCSD(T)": 0.11}, {"member": "e⁻ + BMeCl2 → BMeCl + Cl⁻", "ωB97M-V": 1.71, "PBE0-D3(BJ)": 1.62, "r²SCAN-D4": 1.51, "B2GP-PLYP-D3(BJ)": 1.63, "CCSD(T)": 1.66}, {"member": "e⁻ + AlMeCl2 → AlMeCl + Cl⁻", "ωB97M-V": 1.59, "PBE0-D3(BJ)": 1.45, "r²SCAN-D4": 1.46, "B2GP-PLYP-D3(BJ)": 1.54, "CCSD(T)": 1.59}, {"member": "e⁻ + GaMeCl2 → GaMeCl + Cl⁻", "ωB97M-V": 0.79, "PBE0-D3(BJ)": 0.8, "r²SCAN-D4": 0.77, "B2GP-PLYP-D3(BJ)": 0.85, "CCSD(T)": 0.89}, {"member": "e⁻ + InMeCl2 → InMeCl + Cl⁻", "ωB97M-V": 0.39, "PBE0-D3(BJ)": 0.36, "r²SCAN-D4": 0.3, "B2GP-PLYP-D3(BJ)": 0.37, "CCSD(T)": 0.42}, {"member": "e⁻ + SiMeCl2 → SiMeCl + Cl⁻", "ωB97M-V": -0.34, "PBE0-D3(BJ)": 0.01, "r²SCAN-D4": 0.11, "B2GP-PLYP-D3(BJ)": -0.14, "CCSD(T)": -0.23}, {"member": "e⁻ + GeMeCl2 → GeMeCl + Cl⁻", "ωB97M-V": -1.02, "PBE0-D3(BJ)": -0.8, "r²SCAN-D4": -0.74, "B2GP-PLYP-D3(BJ)": -0.9, "CCSD(T)": -0.97}, {"member": "e⁻ + SnMeCl2 → SnMeCl + Cl⁻", "ωB97M-V": -1.07, "PBE0-D3(BJ)": -0.93, "r²SCAN-D4": -0.86, "B2GP-PLYP-D3(BJ)": -1.07, "CCSD(T)": -1.08}], "agreement": {"margin": 0.05, "all methods": {"on_each_member's_sign": {"agree": 14, "disagree": 1, "too_close_to_tell": 2}, "on_each_pair's_order": {"agree": 121, "disagree": 5, "too_close_to_tell": 10}}, "PBE0-D3(BJ) against ωB97M-V": {"on_each_member's_sign": {"agree": 14, "disagree": 0, "too_close_to_tell": 3}, "on_each_pair's_order": {"agree": 125, "disagree": 3, "too_close_to_tell": 8}, "mean_difference": 0.0682, "mean_absolute_difference_as_percent_of_the_mean_size": 11.9, "mean_absolute_difference_in_changes_between_members_as_percent_of_their_mean_size": 13.9}, "r²SCAN-D4 against ωB97M-V": {"on_each_member's_sign": {"agree": 14, "disagree": 1, "too_close_to_tell": 2}, "on_each_pair's_order": {"agree": 121, "disagree": 5, "too_close_to_tell": 10}, "mean_difference": 0.125, "mean_absolute_difference_as_percent_of_the_mean_size": 19.1, "mean_absolute_difference_in_changes_between_members_as_percent_of_their_mean_size": 21.6}, "B2GP-PLYP-D3(BJ) against ωB97M-V": {"on_each_member's_sign": {"agree": 15, "disagree": 0, "too_close_to_tell": 2}, "on_each_pair's_order": {"agree": 125, "disagree": 2, "too_close_to_tell": 9}, "mean_difference": 0.0629, "mean_absolute_difference_as_percent_of_the_mean_size": 8.9, "mean_absolute_difference_in_changes_between_members_as_percent_of_their_mean_size": 8.4}, "CCSD(T) against ωB97M-V": {"on_each_member's_sign": {"agree": 15, "disagree": 0, "too_close_to_tell": 2}, "on_each_pair's_order": {"agree": 127, "disagree": 0, "too_close_to_tell": 9}, "mean_difference": 0.0624, "mean_absolute_difference_as_percent_of_the_mean_size": 7.4, "mean_absolute_difference_in_changes_between_members_as_percent_of_their_mean_size": 7.9}}}, {"quantity": "the threshold at 0 K of dissociative ionisation, in eV", "methods_and_checks": ["A threshold is the least energy that an electron has to bring for the parts at rest, with no barrier or resonance calculated, and a negative one means that the step gives out energy. Single points in PySCF, in a triple-zeta basis with diffuse functions (quadruple zeta for CCSD(T)), on ωB97X-D3(BJ) structures, with a shared spin–orbit shift and, unless the value is vertical, zero-point energy. A member may never have been made. Each ion has the lowest form that any start reached. Other isomers weren't searched for, and may lie lower. The check that follows covers only the members that are marked as within it. On 16 measured thresholds of dissociative ionisation (of halomethanes, three hydrides and three carbonyls), ωB97M-V is off by a mean of 0.25 eV (2.1%), which passes the limit of 3% that was set beforehand, as do its trends."], "members": [{"member": "e⁻ + YMeCl2 → YMeCl⁺ + Cl + 2 e⁻", "ωB97M-V": 11.52, "PBE0-D3(BJ)": 11.4, "r²SCAN-D4": 11.43, "B2GP-PLYP-D3(BJ)": 11.47, "CCSD(T)": 11.56}, {"member": "e⁻ + LaMeCl2 → LaMeCl⁺ + Cl + 2 e⁻", "ωB97M-V": 10.9, "PBE0-D3(BJ)": 10.82, "r²SCAN-D4": 10.85, "B2GP-PLYP-D3(BJ)": 10.86, "CCSD(T)": 10.86}, {"member": "e⁻ + TiMeCl2 → TiMeCl⁺ + Cl + 2 e⁻", "ωB97M-V": 12.08, "PBE0-D3(BJ)": 12.08, "r²SCAN-D4": 12.19, "B2GP-PLYP-D3(BJ)": 12.17, "CCSD(T)": 12.26}, {"member": "e⁻ + ZrMeCl2 → ZrMeCl⁺ + Cl + 2 e⁻", "ωB97M-V": 12.02, "PBE0-D3(BJ)": 11.97, "r²SCAN-D4": 12.03, "B2GP-PLYP-D3(BJ)": 12.05, "CCSD(T)": 12.09}, {"member": "e⁻ + HfMeCl2 → HfMeCl⁺ + Cl + 2 e⁻", "ωB97M-V": 12.21, "PBE0-D3(BJ)": 12.12, "r²SCAN-D4": 12.23, "B2GP-PLYP-D3(BJ)": 12.16, "CCSD(T)": 12.23}, {"member": "e⁻ + TaMeCl2 → TaMeCl⁺ + Cl + 2 e⁻", "note": "The methods disagree on the spin of TaMeCl2: the singlet is lower in ωB97M-V, by up to 0.02 eV. The relaxed TaMeCl2 is taken as the triplet in every method.", "ωB97M-V": 12.12, "PBE0-D3(BJ)": 12.06, "r²SCAN-D4": 12.1, "B2GP-PLYP-D3(BJ)": 12.09, "CCSD(T)": 12.15}, {"member": "e⁻ + MoMeCl2 → MoMeCl⁺ + Cl + 2 e⁻", "ωB97M-V": 12.05, "PBE0-D3(BJ)": 12.08, "r²SCAN-D4": 12.2, "B2GP-PLYP-D3(BJ)": 12.12, "CCSD(T)": 12.15}, {"member": "e⁻ + RuMeCl2 → RuMeCl⁺ + Cl + 2 e⁻", "ωB97M-V": 11.77, "PBE0-D3(BJ)": 11.78, "r²SCAN-D4": 11.87, "B2GP-PLYP-D3(BJ)": 11.8, "CCSD(T)": 11.83}, {"member": "e⁻ + RhMeCl2 → RhMeCl⁺ + Cl + 2 e⁻", "note": "The methods disagree on the spin of RhMeCl2: the singlet is lower in B2GP-PLYP-D3(BJ), by up to 0.07 eV. The relaxed RhMeCl2 is taken as the triplet in every method.", "ωB97M-V": 11.64, "PBE0-D3(BJ)": 11.66, "r²SCAN-D4": 11.86, "B2GP-PLYP-D3(BJ)": 11.62, "CCSD(T)": 11.73}, {"member": "e⁻ + IrMeCl2 → IrMeCl⁺ + Cl + 2 e⁻", "ωB97M-V": 12.19, "PBE0-D3(BJ)": 12.24, "r²SCAN-D4": 12.34, "B2GP-PLYP-D3(BJ)": 12.23, "CCSD(T)": 12.29}, {"member": "e⁻ + BMeCl2 → BMeCl⁺ + Cl + 2 e⁻", "ωB97M-V": 11.82, "PBE0-D3(BJ)": 11.9, "r²SCAN-D4": 11.87, "B2GP-PLYP-D3(BJ)": 11.78, "CCSD(T)": 11.87}, {"member": "e⁻ + AlMeCl2 → AlMeCl⁺ + Cl + 2 e⁻", "ωB97M-V": 12.0, "PBE0-D3(BJ)": 12.0, "r²SCAN-D4": 12.09, "B2GP-PLYP-D3(BJ)": 11.96, "CCSD(T)": 12.06}, {"member": "e⁻ + GaMeCl2 → GaMeCl⁺ + Cl + 2 e⁻", "ωB97M-V": 11.33, "PBE0-D3(BJ)": 11.32, "r²SCAN-D4": 11.43, "B2GP-PLYP-D3(BJ)": 11.3, "CCSD(T)": 11.4}, {"member": "e⁻ + InMeCl2 → InMeCl⁺ + Cl + 2 e⁻", "ωB97M-V": 10.89, "PBE0-D3(BJ)": 10.82, "r²SCAN-D4": 10.91, "B2GP-PLYP-D3(BJ)": 10.8, "CCSD(T)": 10.89}, {"member": "e⁻ + SiMeCl2 → SiMeCl⁺ + Cl + 2 e⁻", "ωB97M-V": 11.81, "PBE0-D3(BJ)": 11.93, "r²SCAN-D4": 11.97, "B2GP-PLYP-D3(BJ)": 11.83, "CCSD(T)": 11.92}, {"member": "e⁻ + GeMeCl2 → GeMeCl⁺ + Cl + 2 e⁻", "ωB97M-V": 11.35, "PBE0-D3(BJ)": 11.4, "r²SCAN-D4": 11.46, "B2GP-PLYP-D3(BJ)": 11.35, "CCSD(T)": 11.42}, {"member": "e⁻ + SnMeCl2 → SnMeCl⁺ + Cl + 2 e⁻", "ωB97M-V": 11.06, "PBE0-D3(BJ)": 11.02, "r²SCAN-D4": 11.09, "B2GP-PLYP-D3(BJ)": 10.96, "CCSD(T)": 11.05}], "agreement": {"margin": 0.05, "all methods": {"on_each_member's_sign": {"agree": 17, "disagree": 0}, "on_each_pair's_order": {"agree": 114, "disagree": 3, "too_close_to_tell": 19}}, "PBE0-D3(BJ) against ωB97M-V": {"on_each_member's_sign": {"agree": 17, "disagree": 0}, "on_each_pair's_order": {"agree": 120, "disagree": 0, "too_close_to_tell": 16}, "mean_difference": -0.00941, "mean_absolute_difference_as_percent_of_the_mean_size": 0.4, "mean_absolute_difference_in_changes_between_members_as_percent_of_their_mean_size": 14.9}, "r²SCAN-D4 against ωB97M-V": {"on_each_member's_sign": {"agree": 17, "disagree": 0}, "on_each_pair's_order": {"agree": 117, "disagree": 1, "too_close_to_tell": 18}, "mean_difference": 0.0682, "mean_absolute_difference_as_percent_of_the_mean_size": 0.7, "mean_absolute_difference_in_changes_between_members_as_percent_of_their_mean_size": 18.7}, "B2GP-PLYP-D3(BJ) against ωB97M-V": {"on_each_member's_sign": {"agree": 17, "disagree": 0}, "on_each_pair's_order": {"agree": 121, "disagree": 0, "too_close_to_tell": 15}, "mean_difference": -0.0124, "mean_absolute_difference_as_percent_of_the_mean_size": 0.4, "mean_absolute_difference_in_changes_between_members_as_percent_of_their_mean_size": 11.9}, "CCSD(T) against ωB97M-V": {"on_each_member's_sign": {"agree": 17, "disagree": 0}, "on_each_pair's_order": {"agree": 122, "disagree": 0, "too_close_to_tell": 14}, "mean_difference": 0.0588, "mean_absolute_difference_as_percent_of_the_mean_size": 0.6, "mean_absolute_difference_in_changes_between_members_as_percent_of_their_mean_size": 11.4}}}, {"quantity": "the threshold at 0 K of dissociative attachment, with the electron on what remains, in eV", "methods_and_checks": ["A threshold is the least energy that an electron has to bring for the parts at rest, with no barrier or resonance calculated, and a negative one means that the step gives out energy. Single points in PySCF, in a triple-zeta basis with diffuse functions (quadruple zeta for CCSD(T)), on ωB97X-D3(BJ) structures, with a shared spin–orbit shift and, unless the value is vertical, zero-point energy. A member may never have been made. Each ion has the lowest form that any start reached. Other isomers weren't searched for, and may lie lower. Thresholds of attachment aren't checked against measurements."], "members": [{"member": "e⁻ + YMeCl2 → YMeCl⁻ + Cl", "ωB97M-V": 4.22, "PBE0-D3(BJ)": 4.2, "r²SCAN-D4": 4.37, "B2GP-PLYP-D3(BJ)": 4.12, "CCSD(T)": 3.98}, {"member": "e⁻ + LaMeCl2 → LaMeCl⁻ + Cl", "ωB97M-V": 4.37, "PBE0-D3(BJ)": 4.32, "r²SCAN-D4": 4.31, "B2GP-PLYP-D3(BJ)": 4.22, "CCSD(T)": 4.04}, {"member": "e⁻ + TiMeCl2 → TiMeCl⁻ + Cl", "note": "The methods disagree on the spin of TiMeCl⁻: the quartet is lower in PBE0-D3(BJ) and r²SCAN-D4, by up to 0.11 eV. The relaxed TiMeCl⁻ is taken as the doublet in every method. In the reference determinant of CCSD(T), TiMeCl⁻ is a mixture of spins (⟨S²⟩ is 1.09, against 0.75 for a pure doublet), which makes CCSD(T) and B2GP-PLYP-D3(BJ) less sure.", "ωB97M-V": 3.75, "PBE0-D3(BJ)": 3.97, "r²SCAN-D4": 4.16, "B2GP-PLYP-D3(BJ)": 4.06, "CCSD(T)": 3.89}, {"member": "e⁻ + ZrMeCl2 → ZrMeCl⁻ + Cl", "note": "In the reference determinant of B2GP-PLYP-D3(BJ), ZrMeCl⁻ is a mixture of spins (⟨S²⟩ is 1.03, against 0.75 for a pure doublet), which makes B2GP-PLYP-D3(BJ) less sure.", "ωB97M-V": 4.3, "PBE0-D3(BJ)": 4.42, "r²SCAN-D4": 4.47, "B2GP-PLYP-D3(BJ)": 4.43, "CCSD(T)": 4.21}, {"member": "e⁻ + HfMeCl2 → HfMeCl⁻ + Cl", "ωB97M-V": 4.42, "PBE0-D3(BJ)": 4.52, "r²SCAN-D4": 4.7, "B2GP-PLYP-D3(BJ)": 4.46, "CCSD(T)": 4.31}, {"member": "e⁻ + TaMeCl2 → TaMeCl⁻ + Cl", "note": "The methods disagree on the spin of TaMeCl2: the singlet is lower in ωB97M-V, by up to 0.02 eV. The relaxed TaMeCl2 is taken as the triplet in every method. The methods disagree on the spin of TaMeCl⁻: the singlet is lower in r²SCAN-D4, by up to 0.05 eV. The relaxed TaMeCl⁻ is taken as the triplet in every method.", "ωB97M-V": 3.83, "PBE0-D3(BJ)": 4.09, "r²SCAN-D4": 4.29, "B2GP-PLYP-D3(BJ)": 3.94, "CCSD(T)": 3.77}, {"member": "e⁻ + MoMeCl2 → MoMeCl⁻ + Cl", "ωB97M-V": 2.6, "PBE0-D3(BJ)": 2.57, "r²SCAN-D4": 2.7, "B2GP-PLYP-D3(BJ)": 2.63, "CCSD(T)": 2.46}, {"member": "e⁻ + RuMeCl2 → RuMeCl⁻ + Cl", "ωB97M-V": 1.4, "PBE0-D3(BJ)": 1.74, "r²SCAN-D4": 1.96, "B2GP-PLYP-D3(BJ)": 1.49, "CCSD(T)": 1.47}, {"member": "e⁻ + RhMeCl2 → RhMeCl⁻ + Cl", "note": "The methods disagree on the spin of RhMeCl2: the singlet is lower in B2GP-PLYP-D3(BJ), by up to 0.07 eV. The relaxed RhMeCl2 is taken as the triplet in every method.", "ωB97M-V": 0.72, "PBE0-D3(BJ)": 1.01, "r²SCAN-D4": 1.35, "B2GP-PLYP-D3(BJ)": 0.77, "CCSD(T)": 0.85}, {"member": "e⁻ + IrMeCl2 → IrMeCl⁻ (rearranged) + Cl", "note": "IrMeCl⁻ has 1 stretched or broken C–H bond (2.26 Å) and 1 new Ir–H contact at a bonding distance (1.54 Å). So this value isn't comparable with an intact ion's. The methods disagree on the spin of IrMeCl⁻: the triplet is lower in ωB97M-V, by up to 0.09 eV. The relaxed IrMeCl⁻ is taken as the singlet in every method. ωB97M-V is 0.42 eV from CCSD(T) for this value, so the main value is unsure.", "ωB97M-V": 1.33, "PBE0-D3(BJ)": 1.42, "r²SCAN-D4": 1.43, "B2GP-PLYP-D3(BJ)": 0.91, "CCSD(T)": 0.91}, {"member": "e⁻ + BMeCl2 → BMeCl⁻ + Cl", "ωB97M-V": 4.61, "PBE0-D3(BJ)": 4.7, "r²SCAN-D4": 4.71, "B2GP-PLYP-D3(BJ)": 4.63, "CCSD(T)": 4.48}, {"member": "e⁻ + AlMeCl2 → AlMeCl⁻ + Cl", "ωB97M-V": 3.59, "PBE0-D3(BJ)": 3.56, "r²SCAN-D4": 3.71, "B2GP-PLYP-D3(BJ)": 3.61, "CCSD(T)": 3.53}, {"member": "e⁻ + GaMeCl2 → GaMeCl⁻ + Cl", "ωB97M-V": 2.47, "PBE0-D3(BJ)": 2.55, "r²SCAN-D4": 2.59, "B2GP-PLYP-D3(BJ)": 2.53, "CCSD(T)": 2.48}, {"member": "e⁻ + InMeCl2 → InMeCl⁻ + Cl", "ωB97M-V": 1.86, "PBE0-D3(BJ)": 1.87, "r²SCAN-D4": 1.89, "B2GP-PLYP-D3(BJ)": 1.78, "CCSD(T)": 1.77}, {"member": "e⁻ + SiMeCl2 → SiMeCl⁻ + Cl", "ωB97M-V": 2.53, "PBE0-D3(BJ)": 2.59, "r²SCAN-D4": 2.66, "B2GP-PLYP-D3(BJ)": 2.56, "CCSD(T)": 2.46}, {"member": "e⁻ + GeMeCl2 → GeMeCl⁻ + Cl", "ωB97M-V": 1.6, "PBE0-D3(BJ)": 1.68, "r²SCAN-D4": 1.71, "B2GP-PLYP-D3(BJ)": 1.63, "CCSD(T)": 1.55}, {"member": "e⁻ + SnMeCl2 → SnMeCl⁻ + Cl", "ωB97M-V": 1.34, "PBE0-D3(BJ)": 1.38, "r²SCAN-D4": 1.43, "B2GP-PLYP-D3(BJ)": 1.29, "CCSD(T)": 1.25}], "agreement": {"margin": 0.05, "all methods": {"on_each_member's_sign": {"agree": 17, "disagree": 0}, "on_each_pair's_order": {"agree": 123, "disagree": 5, "too_close_to_tell": 8}}, "PBE0-D3(BJ) against ωB97M-V": {"on_each_member's_sign": {"agree": 17, "disagree": 0}, "on_each_pair's_order": {"agree": 129, "disagree": 2, "too_close_to_tell": 5}, "mean_difference": 0.0971, "mean_absolute_difference_as_percent_of_the_mean_size": 3.9, "mean_absolute_difference_in_changes_between_members_as_percent_of_their_mean_size": 8.5}, "r²SCAN-D4 against ωB97M-V": {"on_each_member's_sign": {"agree": 17, "disagree": 0}, "on_each_pair's_order": {"agree": 127, "disagree": 4, "too_close_to_tell": 5}, "mean_difference": 0.206, "mean_absolute_difference_as_percent_of_the_mean_size": 7.4, "mean_absolute_difference_in_changes_between_members_as_percent_of_their_mean_size": 13.3}, "B2GP-PLYP-D3(BJ) against ωB97M-V": {"on_each_member's_sign": {"agree": 17, "disagree": 0}, "on_each_pair's_order": {"agree": 130, "disagree": 2, "too_close_to_tell": 4}, "mean_difference": 0.00706, "mean_absolute_difference_as_percent_of_the_mean_size": 3.5, "mean_absolute_difference_in_changes_between_members_as_percent_of_their_mean_size": 9.9}, "CCSD(T) against ωB97M-V": {"on_each_member's_sign": {"agree": 17, "disagree": 0}, "on_each_pair's_order": {"agree": 129, "disagree": 2, "too_close_to_tell": 5}, "mean_difference": -0.09, "mean_absolute_difference_as_percent_of_the_mean_size": 4.6, "mean_absolute_difference_in_changes_between_members_as_percent_of_their_mean_size": 10.3}}}]}